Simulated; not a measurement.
{"formula": "Cs3SbO3", "space_group": "P2_13", "property": "shifts of the vibrations at Γ with pressure", "method": {"name": "harmonic modes at Γ, from force constants by displacements in r²SCAN+rVV10, in cells with 2% less and more volume, with the shape and atoms relaxed", "program": "The DFT code, with our own scripts for the modes and their slopes", "known_error": "In our tests on 14 insulators without moments, half of 62 measured slopes, all under 10 cm⁻¹ per GPa, were met within 0.4, and nine in ten within 1.1."}, "notes": ["A Grüneisen parameter is −d ln ν/d ln V, and a slope is that times the frequency over the bulk modulus, both at zero pressure and 0 K.", "Under 50 cm⁻¹ neither a Grüneisen parameter nor a slope counts as a value, since a small error in the forces can change them much.", "In our tests, two codes' Grüneisen parameters differed by up to 0.15 for lines above 170 cm⁻¹, and mostly by up to 0.4 for those from 90 to 150, and none under 90 was compared. For a line near 90 cm⁻¹ that pressure softens fast, they were −5.9 and −4.4.", "Polar modes are taken at their transverse frequencies.", "The values leave out spin–orbit coupling.", "The remaining notes are on the crystal's structure and ground state.", "The gap in r²SCAN+rVV10 is typically 20 to 30% too narrow, by our tests."], "caution": "The crystal's structure or ground state is in some doubt; see the notes after the results.", "values": {"highest_mode_slope_cm-1_per_GPa": 5.4, "highest_mode_gruneisen_parameter": 0.18, "least_gruneisen_parameter_of_modes_from_50_cm-1": 0.1, "modes": [{"frequency_cm-1": 40, "symmetry": "E", "allowed_in": "Raman", "gruneisen_parameter": null, "slope_cm-1_per_GPa": null, "kinetic_energy_and_motion": "Cs 81%"}, {"frequency_cm-1": 46, "symmetry": "T", "allowed_in": "Raman and infrared", "gruneisen_parameter": null, "slope_cm-1_per_GPa": null, "kinetic_energy_and_motion": "Cs 90%"}, {"frequency_cm-1": 50, "symmetry": "A", "allowed_in": "Raman", "gruneisen_parameter": null, "slope_cm-1_per_GPa": null, "kinetic_energy_and_motion": "Cs 96%"}, {"frequency_cm-1": 52, "symmetry": "T", "allowed_in": "Raman and infrared", "gruneisen_parameter": 0.3, "slope_cm-1_per_GPa": 0.7, "kinetic_energy_and_motion": "Cs 75%, Sb 17%"}, {"frequency_cm-1": 54, "symmetry": "E", "allowed_in": "Raman", "gruneisen_parameter": 0.5, "slope_cm-1_per_GPa": 1.2, "kinetic_energy_and_motion": "Cs 67%, Sb 25%"}, {"frequency_cm-1": 56, "symmetry": "A", "allowed_in": "Raman", "gruneisen_parameter": 0.3, "slope_cm-1_per_GPa": 0.6, "kinetic_energy_and_motion": "Cs 69%, Sb 23%"}, {"frequency_cm-1": 57, "symmetry": "T", "allowed_in": "Raman and infrared", "gruneisen_parameter": 0.6, "slope_cm-1_per_GPa": 1.4, "kinetic_energy_and_motion": "Cs 59%, Sb 33%"}, {"frequency_cm-1": 60, "symmetry": "T", "allowed_in": "Raman and infrared", "gruneisen_parameter": 1.3, "slope_cm-1_per_GPa": 3.4, "kinetic_energy_and_motion": "Cs 93%"}, {"frequency_cm-1": 65, "symmetry": "T", "allowed_in": "Raman and infrared", "gruneisen_parameter": 1.8, "slope_cm-1_per_GPa": 5.2, "kinetic_energy_and_motion": "Cs 92%"}, {"frequency_cm-1": 67, "symmetry": "E", "allowed_in": "Raman", "gruneisen_parameter": 1.1, "slope_cm-1_per_GPa": 3.2, "kinetic_energy_and_motion": "Cs 83%"}, {"frequency_cm-1": 73, "symmetry": "T", "allowed_in": "Raman and infrared", "gruneisen_parameter": 0.9, "slope_cm-1_per_GPa": 3.0, "kinetic_energy_and_motion": "Cs 95%"}, {"frequency_cm-1": 73, "symmetry": "A", "allowed_in": "Raman", "gruneisen_parameter": 0.5, "slope_cm-1_per_GPa": 1.5, "kinetic_energy_and_motion": "Cs 83%"}, {"frequency_cm-1": 76, "symmetry": "T", "allowed_in": "Raman and infrared", "gruneisen_parameter": 1.1, "slope_cm-1_per_GPa": 3.8, "kinetic_energy_and_motion": "Cs 88%"}, {"frequency_cm-1": 87, "symmetry": "T", "allowed_in": "Raman and infrared", "gruneisen_parameter": 1.5, "slope_cm-1_per_GPa": 5.6, "kinetic_energy_and_motion": "Cs 94%"}, {"frequency_cm-1": 92, "symmetry": "T", "allowed_in": "Raman and infrared", "gruneisen_parameter": 1.0, "slope_cm-1_per_GPa": 4.2, "kinetic_energy_and_motion": "Sb 51%, Cs 38%; shifts SbO₃ groups"}, {"frequency_cm-1": 104, "symmetry": "E", "allowed_in": "Raman", "gruneisen_parameter": 1.3, "slope_cm-1_per_GPa": 6.1, "kinetic_energy_and_motion": "Cs 60%, Sb 30%"}, {"frequency_cm-1": 106, "symmetry": "T", "allowed_in": "Raman and infrared", "gruneisen_parameter": 1.0, "slope_cm-1_per_GPa": 4.8, "kinetic_energy_and_motion": "Sb 47%, Cs 40%; shifts SbO₃ groups"}, {"frequency_cm-1": 110, "symmetry": "A", "allowed_in": "Raman", "gruneisen_parameter": 1.5, "slope_cm-1_per_GPa": 7.1, "kinetic_energy_and_motion": "Cs 48%, Sb 34%, O 17%"}, {"frequency_cm-1": 110, "symmetry": "T", "allowed_in": "Raman and infrared", "gruneisen_parameter": 1.2, "slope_cm-1_per_GPa": 5.7, "kinetic_energy_and_motion": "Cs 47%, Sb 34%, O 19%"}, {"frequency_cm-1": 136, "symmetry": "T", "allowed_in": "Raman and infrared", "gruneisen_parameter": 2.7, "slope_cm-1_per_GPa": 16.1, "kinetic_energy_and_motion": "O 88%; turns SbO₃ groups"}, {"frequency_cm-1": 142, "symmetry": "E", "allowed_in": "Raman", "gruneisen_parameter": 2.5, "slope_cm-1_per_GPa": 16.0, "kinetic_energy_and_motion": "O 91%; turns SbO₃ groups"}, {"frequency_cm-1": 144, "symmetry": "A", "allowed_in": "Raman", "gruneisen_parameter": 2.1, "slope_cm-1_per_GPa": 13.3, "kinetic_energy_and_motion": "O 95%; turns SbO₃ groups"}, {"frequency_cm-1": 146, "symmetry": "T", "allowed_in": "Raman and infrared", "gruneisen_parameter": 2.2, "slope_cm-1_per_GPa": 14.0, "kinetic_energy_and_motion": "O 93%; turns SbO₃ groups"}, {"frequency_cm-1": 160, "symmetry": "T", "allowed_in": "Raman and infrared", "gruneisen_parameter": 1.9, "slope_cm-1_per_GPa": 13.3, "kinetic_energy_and_motion": "O 91%; turns SbO₃ groups"}, {"frequency_cm-1": 271, "symmetry": "E", "allowed_in": "Raman", "gruneisen_parameter": 0.64, "slope_cm-1_per_GPa": 7.6, "kinetic_energy_and_motion": "O 93%; bends SbO₃ groups"}, {"frequency_cm-1": 271, "symmetry": "T", "allowed_in": "Raman and infrared", "gruneisen_parameter": 0.62, "slope_cm-1_per_GPa": 7.5, "kinetic_energy_and_motion": "O 93%; bends SbO₃ groups"}, {"frequency_cm-1": 304, "symmetry": "T", "allowed_in": "Raman and infrared", "gruneisen_parameter": 0.6, "slope_cm-1_per_GPa": 8.0, "kinetic_energy_and_motion": "O 96%; bends SbO₃ groups"}, {"frequency_cm-1": 305, "symmetry": "A", "allowed_in": "Raman", "gruneisen_parameter": 0.47, "slope_cm-1_per_GPa": 6.3, "kinetic_energy_and_motion": "O 81%, Sb 19%; bends SbO₃ groups"}, {"frequency_cm-1": 323, "symmetry": "T", "allowed_in": "Raman and infrared", "gruneisen_parameter": 0.51, "slope_cm-1_per_GPa": 7.3, "kinetic_energy_and_motion": "O 84%, Sb 15%; bends SbO₃ groups"}, {"frequency_cm-1": 592, "symmetry": "E", "allowed_in": "Raman", "gruneisen_parameter": 0.16, "slope_cm-1_per_GPa": 4.2, "kinetic_energy_and_motion": "O 87%; stretches Sb–O antisymmetrically"}, {"frequency_cm-1": 600, "symmetry": "T", "allowed_in": "Raman and infrared", "gruneisen_parameter": 0.18, "slope_cm-1_per_GPa": 4.9, "kinetic_energy_and_motion": "O 87%; stretches Sb–O antisymmetrically"}, {"frequency_cm-1": 611, "symmetry": "T", "allowed_in": "Raman and infrared", "gruneisen_parameter": 0.1, "slope_cm-1_per_GPa": 2.8, "kinetic_energy_and_motion": "O 88%; stretches Sb–O antisymmetrically"}, {"frequency_cm-1": 662, "symmetry": "A", "allowed_in": "Raman", "gruneisen_parameter": 0.16, "slope_cm-1_per_GPa": 4.7, "kinetic_energy_and_motion": "O 93%; stretches Sb–O symmetrically"}, {"frequency_cm-1": 664, "symmetry": "T", "allowed_in": "Raman and infrared", "gruneisen_parameter": 0.18, "slope_cm-1_per_GPa": 5.4, "kinetic_energy_and_motion": "O 92%; stretches Sb–O symmetrically"}], "bulk_modulus_GPa": 23}, "structure": {"cell": {"a": 9.078}, "sites": [["Cs", "4a", 0.02, 0.02, 0.02], ["Cs", "4a", 0.2736, 0.2736, 0.2736], ["Cs", "4a", 0.7779, 0.7779, 0.7779], ["Sb", "4a", 0.5046, 0.5046, 0.5046], ["O", "12b", 0.0057, 0.2062, 0.4595]], "relaxed_in": "r²SCAN+rVV10", "starting_structure": "a measured one from the Crystallography Open Database"}, "ground_state": {"method": "r²SCAN+rVV10", "program": "dft", "energy_above_hull_meV_per_atom": 0, "magnetic_order": "none"}, "notes_on_the_results": {"notes": ["A separate calculation of its harmonic spectrum, by frozen waves, found no imaginary mode at its own wavevectors.", "The remaining notes are on the crystal's structure and ground state.", "Learned potentials relaxed some other structures of this formula and put them higher, and DFT didn't calculate them, so one may still be lower."]}, "run_times": {"this_property": ["r²SCAN+rVV10 relaxation in a fixed cell, 3 runs (28 atoms, 54 k-points): from 25 s (3 steps) to 37 s (4 steps) on 16 vCPUs (AMD EPYC), summing to 92 s.", "r²SCAN+rVV10 finite-difference Γ-point phonons with their ground state, 3 runs (28 atoms, 3×3×3 k-mesh): 2.1 to 6.7 min each on 16 vCPUs, summing to 12 min.", "Together these used 3.6 vCPU-hours."]}}